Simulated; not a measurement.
{"formula": "Ba4Pd4Ga", "space_group": "P4_2/n", "property": "electric field gradients and quadrupole couplings", "method": {"name": "r²SCAN", "program": "our DFT code", "known_error": "In our tests on 74 crystals, 83 quadrupole couplings of various elements lay typically 10% from the measured ones, and within 25% four times in five, though small ones can be far off."}, "notes": ["The gradients are for atoms at rest. Vzz is the tensor's principal value of largest size. A coupling is the size of eQVzz/h, for the isotope's tabulated quadrupole moment Q (Stone, IAEA, INDC(NDS)-0833, 2021).", "The gradient at Pd is what is left of large parts that cancel. In our repeats of gradients over 0.3 × 10²¹ V/m² that passed our other checks, our DFT code's and VASP's sizes differed by over a quarter at 3 of 36 sites of Pd and 12 of 55 of Pt."], "caution": "Some of these results are doubtful; see the notes after them.", "values": {"sites": {"Ba": {"Vzz_1e21_V_per_m2": -11.1, "asymmetry": 0.17, "isotope": "137Ba", "quadrupole_coupling_size_MHz": 63.5, "highest_NQR_line_MHz": 31.9}, "Pd": {"Vzz_1e21_V_per_m2": -10.7, "asymmetry": 0.57, "isotope": "105Pd", "quadrupole_coupling_size_MHz": 171, "highest_NQR_line_MHz": 48.5}, "Ga": {"Vzz_1e21_V_per_m2": 4.09, "asymmetry": 0.0, "Vzz_axis": "along c", "isotope": "69Ga", "quadrupole_coupling_size_MHz": 16.9, "highest_NQR_line_MHz": 8.45}}}, "structure": {"origin_choice": 2, "cell": {"a": 9.202, "c": 6.315}, "sites": [["Ba", "8g", 0.0275, 0.6879, 0.0945], ["Pd", "8g", 0.03, 0.3633, 0.4161], ["Ga", "2a", 0.25, 0.25, 0.25]], "relaxed_in": "r²SCAN", "starting_structure": "a calculated one from the Alexandria database"}, "ground_state": {"method": "r²SCAN", "program": "our DFT code", "energy_above_hull_meV_per_atom": 66, "magnetic_order": "none"}, "notes_on_the_results": {"notes": ["By Löwdin's projections, Ga's p orbital along the axis of Vzz holds 0.69 electrons, and the two across it 0.74 each on average. These counts move charge from anions to cations, so they compare only between sites with like neighbours, and to about 0.03 electron. In our tests an imbalance of under 0.2 electron followed the gradient poorly.", "At Ba and Pd, a coarser mesh of k-points may change the gradient by up to a quarter, or by 0.04 × 10²¹ V/m² where it is small."]}, "run_times": {"this_property": ["Our DFT code, r²SCAN single point with electric field gradients, 2 runs (18 atoms): 22 s (350 k-points) and 24 s (160 k-points) on 16 vCPUs.", "Our DFT code, r²SCAN single point (18 atoms, 160 k-points): 28 s on 16 vCPUs (Intel Xeon).", "Together these used 20 vCPU-minutes."]}}